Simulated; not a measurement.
{"fragment": "Al(Me-amd)Cl2", "formula": "AlC4H9N2Cl2", "abbreviations": {"Me-amd": "N,N'-dimethylacetamidinate, C4H9N2"}, "face": "θ-CuAl₂(101)", "about": "Part of a network of reactions for the thermal atomic layer deposition of CuAl2 on itself. The slab was cut from the crystal at rev-vdW-DF2's lattice (a = 6.044, c = 4.870 Å), and is 6.3 Å thick, with its lowest 42% of atoms held and Al and Cu outermost. In rev-vdW-DF2 its surface energy is 20% above that of the lowest face that was tried, (001), at chemical potentials midway between those of the film's equilibria with its two neighbouring solids. In rev-vdW-DF2's tests of this slab with Cl, CO and an adatom, a finer k-mesh than the energies' moved an energy of adsorption by up to 0.03 eV (2.5%), a wider cell (where the site was the same) by 0.01 eV (1.1%), and more held layers by 0.11 eV (10.4%), where the percentages are of those energies' mean size. By rev-vdW-DF2's static energies this ending would take up more Al even at the film's Al-poor limit, so a lone fragment here binds to a face that would probably be partly covered. The film is taken to be this form of the crystal, though it may grow in another, or be amorphous.", "method": "Plane-wave PAW DFT. rev-vdW-DF2 made the structures and vibrations, from starts that learned potentials proposed, and r²SCAN+rVV10, optB88-vdW and RPBE are single points on those structures. optB88-vdW is close kin to rev-vdW-DF2, so their agreement shows little, and RPBE has no dispersion, so it binds large fragments too weakly. A star marks what is adsorbed. Each fragment is alone in its cell on a clean face, where a film that grows is crowded and rough. Energies are electronic, with no zero-point energy unless they say so. The slab is Al48Cu24, with its lowest 30 atoms held, in a cell of 1.41 nm² by 25 Å, with a dipole correction. Its k-mesh is 2×2 shifted for structures and 3×3 shifted for energies, which are extrapolated from a Gaussian smearing of 0.2 eV. Each energy had a search for lower electronic states. rev-vdW-DF2's also tested for a magnet, and the other methods have spin only where it found one. Free molecules and solids were relaxed in rev-vdW-DF2 too, in cells and meshes of their own, and each method has one cutoff for them and the slab. Atoms count as bonded within 1.22 times the sum of their covalent radii plus 0.1 Å, and hollows of different stacking aren't told apart. Wavenumbers are with the slab held still, so by the reduced mass the stretch of a bond to one of its atoms is too low, by up to about half where that atom is much the lighter.", "search": "The learned potential PET-MAD relaxed 112 starts, which were made by docking it at random sites. It then tried 96 changes to the lowest. Another learned potential relaxed 144 more starts. DFT relaxed 5 of the proposed structures.", "known_errors": ["Against 9 binding energies of H, O and small molecules on Ru, Rh and Ir, derived from measurements, the mean absolute error was 0.33 eV (29% of the mean size) in rev-vdW-DF2, 0.49 (43%) in r²SCAN+rVV10, 0.33 (29%) in optB88-vdW and 0.29 (25%) in RPBE. In rev-vdW-DF2, all of them were too strong. RPBE's error is mostly that of NH₃ and two alkanes, which it binds too weakly or not at all. In rev-vdW-DF2, 7 differences between them of over 0.2 eV (0.61 on average) were 25% off, and 100% had the right sign. So rev-vdW-DF2 missed our pass mark (0.2 eV and 25%, with differences under 50% off and 85% right in sign). Trends between faces are barely tested. No measured case had a halogen, a precursor or a large ligand, or was on Mo or a compound.", "In all 26 whole reactions that were checked against tabulated enthalpies (of metal halides, carbonyls and RuO₄), all four methods put the way from the gaseous precursor to the film too far uphill, by a mean 1.6 to 1.9 eV a molecule (47% to 57% of the mean size). Their spread doesn't show this error, and how it's shared among the steps is unknown.", "A random 75 early fragments were searched again, about three times as hard and from another seed. In rev-vdW-DF2 that found a state over 0.1 eV lower (3% of a mean formation energy) in 6 of them, by at most 0.8 eV. The larger ones among them had had about 50 to 65 starts on PET-MAD, where later ones have 112."], "first_starts_that_became_something_else_on_PET-MAD": {"Al(Me-amd)Cl* + Cl*": 28}, "adsorption_energy_eV": {"reaction": "Al(Me-amd)Cl2(g) → Al(Me-amd)Cl2*", "rev-vdW-DF2": -1.53, "r²SCAN+rVV10": -1.8, "optB88-vdW": -1.61, "RPBE": -0.08, "range": "1.72 eV, 137% of their mean size (0.27 eV without RPBE)", "signs": "agree"}, "formation_energy_eV": {"reaction": "Al(solid) + 4 CH4(g) + 2 NH3(g) + 2 HCl(g) → Al(Me-amd)Cl2* + 7.5 H2(g)", "rev-vdW-DF2": -0.58, "r²SCAN+rVV10": -0.41, "optB88-vdW": -1.02, "RPBE": 1.93, "range": "2.95 eV, 299% of their mean size (0.61 eV without RPBE)", "signs": "differ, but only by RPBE's"}, "desorption": {"about": "Whole, by detailed balance with an ideal gas, assuming that every collision sticks with no barrier, on 15 sites a nm². It may react sooner. The adsorbate's atoms vibrate harmonically on a rigid slab, with imaginary modes and those under 50 cm⁻¹ raised to that, which understates the entropy of what is loosely bound.", "°C": [200, 300, 400], "rev-vdW-DF2_zero_point_change_on_adsorbing_eV": 0.03, "free_energy_of_adsorption_at_10_Pa_eV": {"rev-vdW-DF2": [-0.02, 0.29, 0.59], "r²SCAN+rVV10": [-0.29, 0.02, 0.32], "optB88-vdW": [-0.1, 0.2, 0.5]}, "log10_rate_constant_per_s": {"rev-vdW-DF2": [3.6, 6.3, 8.1], "r²SCAN+rVV10": [0.7, 3.9, 6.1], "optB88-vdW": [2.7, 5.5, 7.5], "range": [2.9, 2.4, 2.0]}, "unbound_at_this_structure_or_too_weakly_bound_for_a_rate_in": ["RPBE"]}, "in_rev-vdW-DF2": {"bonded": "Al to 2 Al and 1 Cu; N to 1 Al; Cl to 1 Al", "bonds_to_the_slab_Å": {"Al1–Cu(s)": [2.36], "Al1–Al(s)": [3.05, 3.11], "N6–Al(s)": [1.94], "Cl18–Al(s)": [2.48]}, "own_bonds_Å": {"C2–N6": 1.48, "N6–C7": 1.35, "C7–C8": 1.5, "Al1–N12": 1.93, "C7–N12": 1.33, "N12–C13": 1.46, "Al1–Cl17": 2.15, "Al1–Cl18": 2.31}, "bader_charge_e": -0.4, "bader_charges_e": {"Al1": 2.19, "C2": 0.3, "N6": -1.39, "C7": 1.01, "C8": 0.01, "N12": -1.37, "C13": 0.32, "Cl17": -0.82, "Cl18": -0.87}, "work_function_eV": {"clean": 4.6, "with_it": 4.13}, "d_band_centre_of_the_bonded_atoms_when_clean_eV": -3.3, "largest_move_of_a_slab_atom_Å": 0.16, "wavenumbers_cm-1": "30 33 51 68 75 92 104 115 123 132 144 163 171 209 219 249 286 319 346 367 433 472 516 558 649 828 961 996 1025 1083 1088 1112 1137 1152 1342 1354 1392 1407 1418 1430 1434 1439 1449 1454 1509 2906 2919 2948 2975 2976 2998 2998 3041 3075", "poses_and_their_eV_above_it_on_the_structures_mesh": [["Al to 2 Al and 1 Cu; N to 1 Al; Cl to 1 Al", 0.0], ["Al to 1 Al and 1 Cu; N to 1 Al; Cl to 1 Al", 0.03], ["Al to 1 Al and 1 Cu; N to 1 Al; Cl to 1 Al", 0.09]], "structure_Å": "Al1 0.00 0.00 1.93; C2 1.69 -3.62 2.43; H3 1.39 -3.61 3.49; H4 2.65 -4.16 2.33; H5 0.92 -4.20 1.89; N6 1.72 -2.26 1.89; C7 2.30 -1.30 2.65; C8 3.47 -1.62 3.54; H9 3.77 -2.67 3.46; H10 4.32 -0.99 3.25; H11 3.24 -1.39 4.60; N12 1.81 -0.07 2.60; C13 2.51 1.03 3.26; H14 3.57 1.06 2.97; H15 2.05 1.98 2.97; H16 2.45 0.94 4.36; Cl17 -1.22 -1.14 3.29; Cl18 -0.57 2.21 2.32; Cu(s) -0.28 -0.27 -0.40; Al(s) -1.52 1.87 0.05; Al(s) 1.34 -2.04 0.00"}, "doubts": ["Some of these results are doubtful; see the notes after them."], "notes_on_the_results": {"doubts": ["In DFT 2 of its 5 starts didn't stay whole, and the lowest of those became Al(Me-amd)Cl* + Cl*, so this minimum may be a high and short-lived one, whose energy is no guide to how strongly the face binds it."]}, "run_times": ["a search for a fragment's poses with the learned potential PET-MAD (90 atoms): 746 s on 16 vCPUs (Intel Xeon).", "relaxations with a learned potential, and not DFT (90 atoms): 27 s on one shared H100.", "rev-vdW-DF2 relaxation of a slab, 6 runs (72 to 90 atoms): 53 to 417 s each on 16 vCPUs (AMD EPYC, Intel Xeon).", "rev-vdW-DF2 single point on a slab, with a search for lower electronic states, 4 runs (72 to 90 atoms): 18 to 569 s each on 16 vCPUs (AMD EPYC, Intel Xeon).", "r²SCAN+rVV10 single point on a slab, with a search for lower electronic states, 2 runs (72 to 90 atoms): 246 to 322 s each on 16 vCPUs (Intel Xeon).", "optB88-vdW single point on a slab, with a search for lower electronic states, 2 runs (72 to 90 atoms): 32 to 90 s each on 16 vCPUs (Intel Xeon).", "RPBE single point on a slab, with a search for lower electronic states, 2 runs (72 to 90 atoms): 27 to 111 s each on 16 vCPUs (AMD EPYC, Intel Xeon).", "rev-vdW-DF2 force constants of an adsorbate by finite differences in the DFT code, 3 runs (90 atoms): 398 to 821 s each on 16 vCPUs (AMD EPYC, Intel Xeon)."]}